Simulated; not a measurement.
{"formula": "Cu2AgZn2Al2", "space_group": "C2/m", "property": "Bader charges", "method": {"name": "r²SCAN, with Bader's analysis of the density", "program": "our DFT code", "known_error": "In our tests on over 100 crystals, our DFT code's and VASP's mean charges of an element differed by 0.01 e in the median, and by about 0.3 e at most, in perchlorates, where our DFT code's match a calculation with all the electrons."}, "notes": ["A Bader charge is not an oxidation state: in a salt it's usually smaller, and in an alloy it also counts how the atoms share the space.", "Our own script averages the atoms' charges, and gives any maximum of the density on a bond between two like atoms of a non-metal or metalloid to those atoms.", "Electrons between the atoms, as in an electride, count as an atom's unless the density has a maximum there."], "values": {"mean_charges_e": {"Cu": -0.45, "Ag": -1.04, "Zn": -0.07, "Al": 1.04}, "mean_basin_volumes_Å3": {"Cu": 14.2, "Ag": 20.4, "Zn": 13.8, "Al": 10.7}}, "structure": {"cell": {"a": 8.587, "b": 3.757, "c": 6.095, "beta": 95.97}, "sites": [["Cu", "4i", 0.1459, 0, 0.4346], ["Ag", "2a", 0, 0, 0], ["Zn", "4i", 0.4264, 0, 0.306], ["Al", "4i", 0.2855, 0, 0.8352]], "relaxed_in": "r²SCAN", "starting_structure": "a calculated one from the Alexandria database"}, "ground_state": {"method": "r²SCAN", "program": "our DFT code", "energy_above_hull_meV_per_atom": 112, "magnetic_order": "none"}, "run_times": {"this_property": ["Our DFT code, r²SCAN single point with Bader charges (7 atoms, 960 k-points): 15 s on 16 vCPUs (Intel Xeon)."]}}